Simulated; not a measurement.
{"material": "amorphous Sc₀.₉Si₀.₁O₁.₅₅ on Ge", "family": "amorphous insulators on silicon, germanium and other cubic channels", "design": {"channel": "Ge", "host": "Sc", "guest": "Si", "share": 0.1, "nitrogen": 0}, "what": "one periodic stack of amorphous Sc₀.₉Si₀.₁O₁.₅₅ and Ge(001), with two interfaces", "formula": "Sc46Ge88O95Si5", "method": "A stack is periodic, with two abrupt interfaces on Ge(001), and has no native oxide, interlayer, hydrogen or fixed charge. The insulator has just enough extra anions to take the electrons of the faces' cut bonds. The insulator was melted and quenched between the faces by the learned potential PET-MAD, with every mass set to 25 u, under restraints that keep the channel whole, its back bonds free of anions, the anions apart and the film unpolarised. Then r²SCAN relaxed it for up to about eight steps at one k-point, with the channel's inner planes held, and lined up the two sides by the potentials at their atoms. The insulator's edges are medians over 6 cells of the glass alone, which PET-MAD quenched and r²SCAN relaxed. They are from PBE0 with 1/ε∞ of exact exchange, in one snapshot of PET-MAD's zero-point and 300 K vibrations. The channel's edges are HSE06's at r²SCAN's lattice, with the valence edge raised as spin–orbit coupling raises r²SCAN's. The code is our DFT code, but for the channel's lattice and spin–orbit shift and the glass's ε∞, which are VASP's.", "check_against_measurements": {"summary": "This method failed its check, against internal photoemission from one group on 12 channels and photoemission from seven groups on silicon. Between channels, a change in the insulator's conduction edge over the channel's valence edge was 0.68 eV off (root mean square), where 0.5 was allowed and predicting no change gives 0.70. A change of insulator was 0.69 eV off for electrons, against 0.64, and 0.87 for holes, against 0.92. Without silica, both were about twice as far off as predicting no change. Against internal photoemission, the conduction edges of insulators other than silica lay 0.5 eV too low on silicon, on average, and 0.5 eV too high on germanium. Barriers for holes were 0.7 eV too high on average, and Al₂O₃'s and HfO₂'s on silicon 0.9 to 2.3 eV too high. Nine of the alloy channels weren't compared, SiGe among them. The channel's gap, which the barrier for electrons subtracts, is unchecked, as are the density, the permittivity and the bonds.", "properties": {}}, "caveats": ["The potential feels no long-range field, and it sets where the ions near the interface end up, and so the interface's dipole. Melting eight pairs again in r²SCAN moved their mean barriers by up to 0.7 eV, and the standard errors leave that out.", "A stack has a gap if r²SCAN gives it over 0.3 eV at its one k-point. The others are averaged in, and the mean is unsound if they are the majority.", "By our own rule, a cell is partly crystallised if its cations' strongest Bragg peak is over half a perfect crystal's. Glassy ones have 0.15 to 0.4 of it, and some lie between.", "The hybrid's gaps of these glasses can miss those of real films by about 2 eV either way. Silica's is 9.9 eV against a measured 8.9 (Afanas'ev and Stesmans, 2000)."], "this_stack": {"electron_barrier_ev": 2.895, "hole_barrier_ev": 2.652, "r2scan_gap_at_one_k_point_ev": 0.456}, "mean_of_all_stacks": {"electron_barrier_ev": 2.88, "hole_barrier_ev": 2.667, "percent_with_a_gap": 100.0}, "partly_crystallised": false, "strongest_bragg_peak_of_the_cations": 0.293, "mean_atom_of_the_channel_faces": {"bonds_to_insulator_anions": 2.0, "bonds_to_insulator_cations": 0.062, "bonds_along_the_face": 0.0, "share_with_under_four_bonds": 0.125}, "largest_force_left_ev_angstrom": 0.135, "quench_ps": 13.8, "structure_from_learned_potential": {"lattice_angstrom": [[11.361, 0.0, 0.0], [0.0, 11.361, 0.0], [0.0, 0.0, 31.416]], "sites_fractional": [["Ge", 0.9668, 0.9239, 0.4704], ["Ge", 0.2621, 0.2807, 0.4511], ["Ge", 0.0015, 0.5402, 0.4486], ["Ge", 0.2302, 0.7294, 0.4545], ["Ge", 0.5176, 0.0457, 0.4571], ["Ge", 0.7535, 0.2279, 0.455], ["Ge", 0.5564, 0.5292, 0.4502], ["Ge", 0.7491, 0.7583, 0.4363], ["Ge", 0.1111, 0.381, 0.4106], ["Ge", 0.3791, 0.1418, 0.4084], ["Ge", 0.1223, 0.8736, 0.4114], ["Ge", 0.3821, 0.6238, 0.4123], ["Ge", 0.6468, 0.3732, 0.4069], ["Ge", 0.8886, 0.1013, 0.4153], ["Ge", 0.6102, 0.8944, 0.4069], ["Ge", 0.8828, 0.6378, 0.3955], ["Ge", 0.9967, 0.2429, 0.3655], ["Ge", 0.2504, 0.0052, 0.3658], ["Ge", 0.0117, 0.7633, 0.3579], ["Ge", 0.2519, 0.499, 0.365], ["Ge", 0.5071, 0.2589, 0.362], ["Ge", 0.7527, 0.0032, 0.3633], ["Ge", 0.4967, 0.7526, 0.3635], ["Ge", 0.7554, 0.5017, 0.3592], ["Ge", 0.125, 0.125, 0.3164], ["Ge", 0.375, 0.375, 0.3164], ["Ge", 0.125, 0.625, 0.3164], ["Ge", 0.375, 0.875, 0.3164], ["Ge", 0.625, 0.125, 0.3164], ["Ge", 0.875, 0.375, 0.3164], ["Ge", 0.625, 0.625, 0.3164], ["Ge", 0.875, 0.875, 0.3164], ["Ge", 0.0, 0.0, 0.2712], ["Ge", 0.25, 0.25, 0.2712], ["Ge", 0.0, 0.5, 0.2712], ["Ge", 0.25, 0.75, 0.2712], ["Ge", 0.5, 0.0, 0.2712], ["Ge", 0.75, 0.25, 0.2712], ["Ge", 0.5, 0.5, 0.2712], ["Ge", 0.75, 0.75, 0.2712], ["Ge", 0.125, 0.375, 0.226], ["Ge", 0.375, 0.125, 0.226], ["Ge", 0.125, 0.875, 0.226], ["Ge", 0.375, 0.625, 0.226], ["Ge", 0.625, 0.375, 0.226], ["Ge", 0.875, 0.125, 0.226], ["Ge", 0.625, 0.875, 0.226], ["Ge", 0.875, 0.625, 0.226], ["Ge", 0.0, 0.25, 0.1808], ["Ge", 0.25, 0.0, 0.1808], ["Ge", 0.0, 0.75, 0.1808], ["Ge", 0.25, 0.5, 0.1808], ["Ge", 0.5, 0.25, 0.1808], ["Ge", 0.75, 0.0, 0.1808], ["Ge", 0.5, 0.75, 0.1808], ["Ge", 0.75, 0.5, 0.1808], ["Ge", 0.125, 0.125, 0.1356], ["Ge", 0.375, 0.375, 0.1356], ["Ge", 0.125, 0.625, 0.1356], ["Ge", 0.375, 0.875, 0.1356], ["Ge", 0.625, 0.125, 0.1356], ["Ge", 0.875, 0.375, 0.1356], ["Ge", 0.625, 0.625, 0.1356], ["Ge", 0.875, 0.875, 0.1356], ["Ge", 0.0022, 0.9947, 0.0878], ["Ge", 0.2521, 0.2533, 0.0885], ["Ge", 0.0006, 0.503, 0.0881], ["Ge", 0.2593, 0.744, 0.0879], ["Ge", 0.4974, 0.0049, 0.0924], ["Ge", 0.7465, 0.253, 0.091], ["Ge", 0.4969, 0.5036, 0.0852], ["Ge", 0.7539, 0.7463, 0.0896], ["Ge", 0.1293, 0.3795, 0.0421], ["Ge", 0.3862, 0.1353, 0.0445], ["Ge", 0.1365, 0.8727, 0.0415], ["Ge", 0.3579, 0.6096, 0.0345], ["Ge", 0.6307, 0.3736, 0.041], ["Ge", 0.8612, 0.1181, 0.048], ["Ge", 0.6173, 0.8716, 0.0516], ["Ge", 0.8804, 0.6291, 0.0403], ["Ge", 0.9809, 0.2525, 0.0074], ["Ge", 0.2779, 0.9992, 0.9998], ["Ge", 0.0282, 0.7334, 0.9933], ["Ge", 0.1957, 0.4744, 0.9735], ["Ge", 0.5327, 0.2267, 0.9932], ["Ge", 0.7219, 0.0011, 0.0039], ["Ge", 0.4862, 0.7711, 0.0021], ["Ge", 0.772, 0.4854, 0.9941], ["O", 0.5942, 0.8593, 0.8793], ["Sc", 0.5676, 0.7528, 0.5877], ["Sc", 0.3822, 0.1184, 0.842], ["Sc", 0.7497, 0.5592, 0.5199], ["O", 0.7401, 0.5506, 0.9448], ["O", 0.2343, 0.0259, 0.8262], ["O", 0.7422, 0.9148, 0.7891], ["Sc", 0.6369, 0.985, 0.6245], ["Sc", 0.8526, 0.8385, 0.5695], ["O", 0.996, 0.7362, 0.6948], ["O", 0.6981, 0.8211, 0.6288], ["O", 0.9184, 0.346, 0.8074], ["O", 0.4308, 0.0183, 0.5004], ["O", 0.4381, 0.7622, 0.6388], ["Sc", 0.921, 0.0024, 0.9244], ["Sc", 0.735, 0.4875, 0.7179], ["Sc", 0.7388, 0.3092, 0.8066], ["O", 0.5174, 0.0809, 0.8861], ["O", 0.0805, 0.0272, 0.8911], ["Sc", 0.1666, 0.8326, 0.553], ["Si", 0.5334, 0.4432, 0.647], ["O", 0.302, 0.3277, 0.5005], ["Sc", 0.1941, 0.888, 0.8626], ["O", 0.8016, 0.0026, 0.5824], ["O", 0.4169, 0.5196, 0.6598], ["O", 0.6573, 0.3367, 0.7485], ["Sc", 0.0202, 0.6497, 0.9017], ["O", 0.2605, 0.7997, 0.5018], ["Sc", 0.061, 0.6663, 0.6394], ["Sc", 0.6866, 0.7366, 0.7677], ["O", 0.5718, 0.7883, 0.9547], ["Sc", 0.8771, 0.0012, 0.7544], ["Si", 0.8523, 0.114, 0.6095], ["Sc", 0.2733, 0.5154, 0.7103], ["O", 0.3962, 0.2131, 0.7901], ["Sc", 0.5002, 0.6781, 0.696], ["Sc", 0.0406, 0.9146, 0.6753], ["O", 0.812, 0.1405, 0.9214], ["O", 0.4586, 0.044, 0.6344], ["O", 0.1906, 0.8096, 0.6694], ["O", 0.5539, 0.6927, 0.8127], ["O", 0.984, 0.0932, 0.6303], ["O", 0.3461, 0.6746, 0.7249], ["O", 0.3475, 0.5, 0.8293], ["Sc", 0.9554, 0.6349, 0.746], ["O", 0.186, 0.0467, 0.6608], ["O", 0.0896, 0.5991, 0.9668], ["Sc", 0.0101, 0.3192, 0.7449], ["O", 0.8943, 0.5377, 0.4875], ["O", 0.2842, 0.7822, 0.8136], ["O", 0.5711, 0.4218, 0.5973], ["Sc", 0.4589, 0.461, 0.551], ["O", 0.3003, 0.453, 0.5782], ["Si", 0.0073, 0.3808, 0.8457], ["Sc", 0.6481, 0.2007, 0.9043], ["O", 0.3274, 0.4932, 0.9455], ["Sc", 0.4759, 0.266, 0.7349], ["O", 0.6323, 0.1437, 0.4749], ["Si", 0.1012, 0.1611, 0.6509], ["Sc", 0.0752, 0.1061, 0.8289], ["O", 0.6836, 0.1685, 0.8366], ["O", 0.6625, 0.4643, 0.8271], ["Sc", 0.9017, 0.2908, 0.9198], ["O", 0.5832, 0.1155, 0.7216], ["O", 0.1622, 0.4136, 0.7429], ["O", 0.1203, 0.6239, 0.4695], ["Sc", 0.5128, 0.5245, 0.7962], ["O", 0.281, 0.2488, 0.8716], ["O", 0.7969, 0.9179, 0.9645], ["O", 0.0165, 0.1704, 0.9596], ["O", 0.9967, 0.7979, 0.943], ["O", 0.6376, 0.5378, 0.6608], ["O", 0.3538, 0.8785, 0.8884], ["Sc", 0.4808, 0.9386, 0.9241], ["O", 0.8512, 0.1751, 0.7458], ["O", 0.1687, 0.6897, 0.5863], ["O", 0.7821, 0.3619, 0.6712], ["O", 0.7821, 0.6657, 0.7173], ["O", 0.5306, 0.2856, 0.9425], ["O", 0.8613, 0.2275, 0.5797], ["Sc", 0.4113, 0.0291, 0.5633], ["O", 0.1328, 0.2062, 0.7795], ["O", 0.1734, 0.2522, 0.6224], ["O", 0.8563, 0.7041, 0.7925], ["O", 0.7544, 0.3435, 0.8914], ["Sc", 0.3249, 0.9075, 0.6505], ["O", 0.1786, 0.5937, 0.8843], ["O", 0.9452, 0.4729, 0.8797], ["O", 0.0036, 0.8953, 0.5253], ["Sc", 0.7271, 0.2139, 0.7028], ["O", 0.8145, 0.9268, 0.8799], ["Si", 0.9006, 0.3217, 0.5431], ["O", 0.0673, 0.2052, 0.6979], ["O", 0.1869, 0.5564, 0.6571], ["Sc", 0.898, 0.8253, 0.8346], ["O", 0.6112, 0.0869, 0.9743], ["Sc", 0.2089, 0.0948, 0.7309], ["Sc", 0.2196, 0.8007, 0.7387], ["Sc", 0.6605, 0.9933, 0.8398], ["Sc", 0.5057, 0.9708, 0.7428], ["O", 0.3394, 0.9463, 0.7216], ["Sc", 0.1673, 0.1859, 0.9188], ["Sc", 0.7283, 0.7993, 0.9181], ["O", 0.8882, 0.6015, 0.6351], ["O", 0.58, 0.4725, 0.5025], ["Sc", 0.2135, 0.311, 0.5626], ["O", 0.0415, 0.3264, 0.5401], ["O", 0.5561, 0.9216, 0.5723], ["O", 0.0229, 0.2528, 0.871], ["O", 0.8315, 0.689, 0.8826], ["O", 0.1417, 0.3668, 0.9343], ["O", 0.39, 0.8938, 0.9828], ["O", 0.8335, 0.2859, 0.4982], ["Sc", 0.3774, 0.2008, 0.6418], ["O", 0.1266, 0.66, 0.7647], ["O", 0.1322, 0.4294, 0.8298], ["Sc", 0.7838, 0.4721, 0.623], ["O", 0.8665, 0.9279, 0.6965], ["O", 0.0968, 0.9507, 0.735], ["O", 0.4958, 0.9678, 0.8076], ["O", 0.2786, 0.9317, 0.5852], ["O", 0.9083, 0.4683, 0.7355], ["O", 0.7471, 0.1243, 0.6446], ["O", 0.5907, 0.5819, 0.7428], ["O", 0.5782, 0.8221, 0.723], ["Sc", 0.2714, 0.4393, 0.8878], ["Sc", 0.829, 0.7637, 0.669], ["O", 0.2709, 0.0785, 0.9518], ["O", 0.6658, 0.6444, 0.4636], ["O", 0.3599, 0.1984, 0.5761], ["O", 0.3986, 0.4237, 0.7508], ["O", 0.8342, 0.8356, 0.4756], ["O", 0.0595, 0.7661, 0.8536], ["O", 0.7328, 0.7005, 0.5554], ["Sc", 0.3113, 0.6095, 0.6118], ["Sc", 0.7604, 0.5169, 0.8803], ["Sc", 0.2017, 0.6262, 0.822], ["O", 0.8283, 0.439, 0.5605], ["Sc", 0.4505, 0.8143, 0.8366], ["O", 0.5161, 0.3124, 0.6674], ["O", 0.9679, 0.9826, 0.8094], ["O", 0.4554, 0.627, 0.5662], ["Sc", 0.266, 0.3489, 0.7906], ["O", 0.8824, 0.3647, 0.98], ["O", 0.3316, 0.2022, 0.7035], ["O", 0.9657, 0.8251, 0.6161]]}, "structure_after_r2scan": {"lattice_angstrom": [[11.361, 0.0, 0.0], [0.0, 11.361, 0.0], [0.0, 0.0, 31.416]], "sites_fractional": [["Ge", 0.9654, 0.9171, 0.4684], ["Ge", 0.269, 0.2896, 0.4505], ["Ge", 0.9977, 0.5438, 0.4522], ["Ge", 0.233, 0.7238, 0.4536], ["Ge", 0.5136, 0.0439, 0.4567], ["Ge", 0.7438, 0.2245, 0.4521], ["Ge", 0.5539, 0.5244, 0.4503], ["Ge", 0.7451, 0.7547, 0.4387], ["Ge", 0.1043, 0.381, 0.4132], ["Ge", 0.3789, 0.1414, 0.4076], ["Ge", 0.124, 0.8656, 0.411], ["Ge", 0.3824, 0.6193, 0.412], ["Ge", 0.6433, 0.3728, 0.4059], ["Ge", 0.8817, 0.098, 0.4153], ["Ge", 0.6081, 0.8906, 0.4083], ["Ge", 0.8799, 0.6363, 0.3977], ["Ge", 0.9952, 0.2403, 0.3657], ["Ge", 0.248, 0.0044, 0.3651], ["Ge", 0.0081, 0.7594, 0.358], ["Ge", 0.2496, 0.4955, 0.3654], ["Ge", 0.5059, 0.2584, 0.3607], ["Ge", 0.7498, 0.9982, 0.363], ["Ge", 0.4961, 0.7507, 0.3632], ["Ge", 0.7547, 0.5011, 0.359], ["Ge", 0.125, 0.125, 0.3164], ["Ge", 0.375, 0.375, 0.3164], ["Ge", 0.125, 0.625, 0.3164], ["Ge", 0.375, 0.875, 0.3164], ["Ge", 0.625, 0.125, 0.3164], ["Ge", 0.875, 0.375, 0.3164], ["Ge", 0.625, 0.625, 0.3164], ["Ge", 0.875, 0.875, 0.3164], ["Ge", 0.0, 0.0, 0.2712], ["Ge", 0.25, 0.25, 0.2712], ["Ge", 0.0, 0.5, 0.2712], ["Ge", 0.25, 0.75, 0.2712], ["Ge", 0.5, 0.0, 0.2712], ["Ge", 0.75, 0.25, 0.2712], ["Ge", 0.5, 0.5, 0.2712], ["Ge", 0.75, 0.75, 0.2712], ["Ge", 0.125, 0.375, 0.226], ["Ge", 0.375, 0.125, 0.226], ["Ge", 0.125, 0.875, 0.226], ["Ge", 0.375, 0.625, 0.226], ["Ge", 0.625, 0.375, 0.226], ["Ge", 0.875, 0.125, 0.226], ["Ge", 0.625, 0.875, 0.226], ["Ge", 0.875, 0.625, 0.226], ["Ge", 0.0, 0.25, 0.1808], ["Ge", 0.25, 0.0, 0.1808], ["Ge", 0.0, 0.75, 0.1808], ["Ge", 0.25, 0.5, 0.1808], ["Ge", 0.5, 0.25, 0.1808], ["Ge", 0.75, 0.0, 0.1808], ["Ge", 0.5, 0.75, 0.1808], ["Ge", 0.75, 0.5, 0.1808], ["Ge", 0.125, 0.125, 0.1356], ["Ge", 0.375, 0.375, 0.1356], ["Ge", 0.125, 0.625, 0.1356], ["Ge", 0.375, 0.875, 0.1356], ["Ge", 0.625, 0.125, 0.1356], ["Ge", 0.875, 0.375, 0.1356], ["Ge", 0.625, 0.625, 0.1356], ["Ge", 0.875, 0.875, 0.1356], ["Ge", 0.0013, 0.9931, 0.0884], ["Ge", 0.2511, 0.2525, 0.0891], ["Ge", 0.0007, 0.5007, 0.0886], ["Ge", 0.2572, 0.7433, 0.088], ["Ge", 0.4978, 0.0035, 0.0933], ["Ge", 0.7456, 0.2528, 0.091], ["Ge", 0.496, 0.5031, 0.0859], ["Ge", 0.7535, 0.7456, 0.0907], ["Ge", 0.1255, 0.3744, 0.0418], ["Ge", 0.3804, 0.1284, 0.0461], ["Ge", 0.1279, 0.8646, 0.0411], ["Ge", 0.3524, 0.603, 0.0358], ["Ge", 0.625, 0.3706, 0.0407], ["Ge", 0.8575, 0.1127, 0.0486], ["Ge", 0.6145, 0.8674, 0.0525], ["Ge", 0.8734, 0.6215, 0.0418], ["Ge", 0.9735, 0.2477, 0.008], ["Ge", 0.2718, 0.99, 0.0028], ["Ge", 0.0153, 0.721, 0.9936], ["Ge", 0.1817, 0.4631, 0.9721], ["Ge", 0.5239, 0.2192, 0.9954], ["Ge", 0.7178, 0.9955, 0.0053], ["Ge", 0.4801, 0.7649, 0.0051], ["Ge", 0.7676, 0.4813, 0.9942], ["O", 0.5815, 0.8396, 0.8807], ["Sc", 0.5484, 0.7299, 0.5888], ["Sc", 0.3651, 0.0903, 0.8419], ["Sc", 0.7426, 0.5456, 0.5208], ["O", 0.7427, 0.5547, 0.9462], ["O", 0.2152, 0.0021, 0.8244], ["O", 0.7296, 0.8904, 0.7903], ["Sc", 0.6113, 0.9596, 0.6273], ["Sc", 0.8468, 0.8219, 0.56], ["O", 0.9793, 0.7179, 0.6945], ["O", 0.6499, 0.7922, 0.6382], ["O", 0.9059, 0.315, 0.8062], ["O", 0.4286, 0.0132, 0.5001], ["O", 0.4058, 0.7388, 0.6388], ["Sc", 0.904, 0.9894, 0.9227], ["Sc", 0.7111, 0.4657, 0.7168], ["Sc", 0.7287, 0.2745, 0.7985], ["O", 0.5086, 0.0641, 0.8866], ["O", 0.0667, 0.0113, 0.8917], ["Sc", 0.1596, 0.8106, 0.5491], ["Si", 0.5114, 0.4199, 0.6444], ["O", 0.3082, 0.3331, 0.5008], ["Sc", 0.1802, 0.8669, 0.8626], ["O", 0.7807, 0.9714, 0.5818], ["O", 0.3978, 0.4983, 0.6592], ["O", 0.6318, 0.3118, 0.7443], ["Sc", 0.9986, 0.6326, 0.9013], ["O", 0.2678, 0.7933, 0.5008], ["Sc", 0.0405, 0.6463, 0.637], ["Sc", 0.6643, 0.7159, 0.7683], ["O", 0.5625, 0.7744, 0.9571], ["Sc", 0.864, 0.9764, 0.7519], ["Si", 0.8262, 0.091, 0.6049], ["Sc", 0.2576, 0.4867, 0.7075], ["O", 0.3786, 0.1863, 0.7895], ["Sc", 0.4718, 0.6622, 0.6966], ["Sc", 0.0069, 0.8996, 0.6684], ["O", 0.797, 0.1287, 0.9204], ["O", 0.4345, 0.023, 0.634], ["O", 0.1588, 0.7933, 0.6626], ["O", 0.5409, 0.664, 0.8157], ["O", 0.9575, 0.0763, 0.6274], ["O", 0.312, 0.6513, 0.7229], ["O", 0.3311, 0.4741, 0.8293], ["Sc", 0.9292, 0.6143, 0.7454], ["O", 0.1589, 0.0298, 0.658], ["O", 0.0761, 0.5872, 0.9674], ["Sc", 0.9931, 0.3024, 0.7435], ["O", 0.8966, 0.5466, 0.4935], ["O", 0.2736, 0.751, 0.8231], ["O", 0.5474, 0.3982, 0.5949], ["Sc", 0.4378, 0.4412, 0.5477], ["O", 0.285, 0.4297, 0.5798], ["Si", 0.9907, 0.3561, 0.8446], ["Sc", 0.6329, 0.1899, 0.9047], ["O", 0.3119, 0.4833, 0.9442], ["Sc", 0.4539, 0.2417, 0.7332], ["O", 0.6272, 0.1412, 0.4752], ["Si", 0.0749, 0.1446, 0.6485], ["Sc", 0.0584, 0.086, 0.8287], ["O", 0.6756, 0.1522, 0.8378], ["O", 0.6524, 0.4309, 0.8246], ["Sc", 0.8849, 0.2805, 0.921], ["O", 0.5572, 0.0885, 0.7192], ["O", 0.1414, 0.398, 0.7432], ["O", 0.1175, 0.628, 0.472], ["Sc", 0.4979, 0.4976, 0.7965], ["O", 0.2627, 0.2239, 0.8713], ["O", 0.7846, 0.9092, 0.9653], ["O", 0.9988, 0.1628, 0.9605], ["O", 0.9749, 0.7803, 0.9438], ["O", 0.6188, 0.5094, 0.6592], ["O", 0.3415, 0.8774, 0.889], ["Sc", 0.4724, 0.9234, 0.9244], ["O", 0.8183, 0.1505, 0.7473], ["O", 0.1503, 0.6694, 0.5838], ["O", 0.767, 0.3364, 0.6711], ["O", 0.7588, 0.6465, 0.7168], ["O", 0.5091, 0.269, 0.9441], ["O", 0.8363, 0.1972, 0.5716], ["Sc", 0.396, 0.0095, 0.5622], ["O", 0.1141, 0.1838, 0.7774], ["O", 0.1493, 0.2373, 0.6216], ["O", 0.8326, 0.6784, 0.793], ["O", 0.7289, 0.3402, 0.9026], ["Sc", 0.3004, 0.8873, 0.6475], ["O", 0.1541, 0.5689, 0.8832], ["O", 0.9241, 0.4496, 0.877], ["O", 0.0051, 0.8913, 0.5232], ["Sc", 0.7033, 0.1881, 0.7002], ["O", 0.7994, 0.9083, 0.8801], ["Si", 0.8844, 0.3035, 0.5409], ["O", 0.0388, 0.1877, 0.6955], ["O", 0.1657, 0.5382, 0.6564], ["Sc", 0.8784, 0.8052, 0.8333], ["O", 0.6078, 0.0847, 0.9783], ["Sc", 0.1803, 0.0707, 0.728], ["Sc", 0.1714, 0.7731, 0.7284], ["Sc", 0.6475, 0.9753, 0.8402], ["Sc", 0.4691, 0.9512, 0.7435], ["O", 0.3025, 0.9223, 0.7199], ["Sc", 0.1496, 0.168, 0.9191], ["Sc", 0.7184, 0.7789, 0.9199], ["O", 0.8675, 0.576, 0.6374], ["O", 0.5706, 0.466, 0.5025], ["Sc", 0.1969, 0.292, 0.5623], ["O", 0.0255, 0.3048, 0.5394], ["O", 0.5373, 0.8981, 0.5742], ["O", 0.0053, 0.2328, 0.8722], ["O", 0.8147, 0.6712, 0.8811], ["O", 0.1269, 0.352, 0.935], ["O", 0.3863, 0.8883, 0.9854], ["O", 0.8234, 0.2914, 0.4937], ["Sc", 0.3524, 0.1797, 0.6407], ["O", 0.0939, 0.6533, 0.7682], ["O", 0.1164, 0.4034, 0.8295], ["Sc", 0.7654, 0.446, 0.6233], ["O", 0.8376, 0.9064, 0.6926], ["O", 0.0569, 0.9349, 0.7298], ["O", 0.4786, 0.9463, 0.8087], ["O", 0.2621, 0.9122, 0.5832], ["O", 0.8806, 0.4454, 0.7378], ["O", 0.7215, 0.106, 0.64], ["O", 0.5663, 0.5613, 0.7423], ["O", 0.5422, 0.8011, 0.7281], ["Sc", 0.2543, 0.419, 0.887], ["Sc", 0.8039, 0.7378, 0.6661], ["O", 0.2513, 0.0689, 0.9559], ["O", 0.6648, 0.6369, 0.465], ["O", 0.3342, 0.1751, 0.5752], ["O", 0.3787, 0.3989, 0.7505], ["O", 0.8323, 0.8285, 0.4792], ["O", 0.0392, 0.7515, 0.8559], ["O", 0.7213, 0.6869, 0.5572], ["Sc", 0.2921, 0.5896, 0.6108], ["Sc", 0.7435, 0.4981, 0.8768], ["Sc", 0.183, 0.6036, 0.8213], ["O", 0.8152, 0.4185, 0.5612], ["Sc", 0.4394, 0.7912, 0.8391], ["O", 0.491, 0.2895, 0.6652], ["O", 0.9513, 0.9636, 0.8085], ["O", 0.4356, 0.6061, 0.5664], ["Sc", 0.2485, 0.3237, 0.7898], ["O", 0.8753, 0.3599, 0.9817], ["O", 0.3058, 0.1808, 0.7025], ["O", 0.9363, 0.7998, 0.6131]]}, "definitions": "The barrier for holes is the channel's valence edge less the insulator's, and that for electrons is the insulator's conduction edge less the channel's. By our own rule, the glass's valence edge passes over one filled level for every 20 anions, which in oxides usually puts it 0.2 to 0.7 eV under the highest, and with nitrogen can put it further. Its conduction edge passes over up to as many empty levels that are spread over fewer than ten atoms.", "run_times": ["r²SCAN and HSE06 on the channel's crystal in our DFT code (8 atoms): 44 s on 16 vCPUs (Intel Xeon).", "melt, quench and vibrations of the glass with PET-MAD, 6 runs (107 atoms): 1,843 to 2,151 s each on 4 vCPUs (AMD EPYC).", "r²SCAN relaxation of the glass in our DFT code, 6 runs (107 atoms): 164 to 900 s each on 16 vCPUs (AMD EPYC, Intel Xeon).", "levels of the glass in our DFT code, once with HSE06 and twice with dielectric-dependent PBE0, 6 runs (107 atoms): 231 to 603 s each on 16 vCPUs (AMD EPYC, Intel Xeon).", "melt and quench of the insulator on the channel with PET-MAD, 10 runs (234 atoms): 520 to 1,463 s each on 16 vCPUs (AMD EPYC, Intel Xeon).", "r²SCAN relaxation of the stack in our DFT code, 10 runs (234 atoms): 180 to 473 s each on 16 vCPUs (AMD EPYC, Intel Xeon)."]}